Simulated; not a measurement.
{"material": "amorphous SiO₂/largely crystalline HfO₂ with an oxide layer of 75% Te and 25% Dy", "family": "dipole layers between amorphous silica and largely crystalline hafnia", "design": {"dopant": "Te", "codopant": "Dy", "share": 25}, "added_cations_1e14_per_cm2": {"Dy": 1.81, "Te": 5.44}, "method": "Learned potentials made this structure. NEP89 quenched the two films, and PET-MAD relaxed them, and then, with every mass set to 25 u, melted the middle of the stack at 5000 K, held it at 3200 K for 4.5 ps, cooled it to 1400 K in 9 ps and then to 100 K, and relaxed it. r²SCAN in our DFT code at 500 eV (PAW, Γ point, dipole correction) then relaxed it for up to 12 steps, towards 0.12 eV/Å. Atoms tagged 0 stayed where the potentials put them, and those tagged 2 moved as one body. The undoped stacks' and crystalline oxides' values were calculated beforehand in our DFT code, with the same PAW files. A threshold shift is the vacuum step of a blank, which is the same stack with a layer of HfO₂, less this stack's. The learned potential is poor for open 4f shells, so it melted Y in place of Dy, and only the DFT relaxation tells the two apart. There Dy is trivalent, with its 4f electrons held in the core, so their levels are left out of the gap.", "check_against_measurements": "This method missed its check: for six elements, differences between mean shifts were 0.32 V off, where 0.25 was allowed and predicting no change gives 0.44. That supports a large change's direction, and not its size. The other quantities are unchecked. Measured with Dy alone, in other stacks: about −0.25 V from a 1 nm cap, of which an unknown share reached the interface (Van Elshocht et al., Journal of Vacuum Science and Technology B 27, 209, 2009). No measured shift was compared for Te.", "limits": "There is no silicon channel, gate metal or fixed charge, and the layer was put at the interface by hand. The potentials have no explicit long-range electrostatics. PET-MAD's energies favour large dipoles more than r²SCAN's do, so it probably exaggerates differences between layers. The slab's free faces can set its gap. The melt's height is fixed by an assumed volume for each oxide, which the added thickness mostly repeats.", "note": "This is one small glass. Its step scatters from glass to glass by 0.6 to 1.2 V, depending on the layer, so only the mean of many is a prediction. A state's shares are as our DFT code divides it among the atoms, and another division would give other shares.", "caution": "Some of these results are doubtful; see the notes after them.", "zero_of_the_shifts": "The blank only adds HfO₂ to HfO₂, which should shift nothing, yet its vacuum step lies 0.26 ± 0.05 V from that of the stack with no layer, for an unknown cause. So the zero of these shifts is unsure by about that much, and those from the blank were mostly more negative than the measured ones.", "threshold_shift_of_all_cells_V": {"mean": -0.775, "standard_error": 0.076, "cells": 127, "mean_from_the_stack_with_no_layer": -0.503}, "r2SCAN": {"vacuum_step_hafnia_less_silica_eV": -0.697, "slab_gap_eV": 2.739, "highest_filled_state_shares": {"Si": 0.0, "O": 0.94, "Hf": 0.05, "Te": 0.0, "Dy": 0.0}, "lowest_empty_state_shares": {"Si": 0.01, "O": 0.43, "Hf": 0.02, "Te": 0.54, "Dy": 0.0}, "threshold_shift_V": -0.463, "largest_force_left_eV_per_angstrom": 0.085, "dopants": {"Dy": {"effective_coordination_number": 5.37, "oxygen_bond_angstrom": 2.277, "share_of_its_oxygens_on_Si": 0.27, "share_of_its_oxygens_on_Hf": 0.73}, "Te": {"effective_coordination_number": 3.2, "oxygen_bond_angstrom": 1.924, "share_of_its_oxygens_on_Si": 0.25, "share_of_its_oxygens_on_Hf": 0.5}}, "Si_O_Si_bridges": 43, "oxygens_on_one_Si": 11, "O_O_bonds": 0}, "structure_from_the_learned_potentials": {"cell_angstrom": [10.5, 10.5, 30.0], "elements": "Si Si O O Si O Si O Si Si O O O O O O Si O O Si O O Si O O O O O Si O O O O Si O O Si Si O O Si O Si Si O O Si Si O O O O O O Si O O O O O O O Si O O Si O Si Si O O Si O O O O O O Hf O Hf O O O Hf O O O O O O O Hf O O Hf O O O Hf O Hf Hf Hf Hf O Hf O Hf Hf O Hf O O O O O Hf O O Hf Hf O O Hf Hf O O O O O O O O O Hf Hf O O O Hf O Hf Hf O O Te Dy Te Te Dy Te O O O Te O O O O O O O Te O O O", "tags": "01010000111000011101111001001111111001100001110001010110001110011110111022211112211121111122122211112122122121122121211221212111121112221121111211111111111111111111111", "positions_angstrom": [[4.026, 0.804, 6.065], [8.324, 2.57, 11.83], [7.85, 9.579, 5.219], [7.278, 7.262, 9.873], [6.425, 9.243, 5.977], [7.815, 1.216, 8.433], [9.622, 6.257, 5.894], [5.628, 2.714, 8.713], [3.478, 8.556, 9.896], [2.01, 2.783, 13.699], [8.461, 6.671, 16.643], [0.784, 2.546, 5.374], [5.471, 4.987, 5.426], [0.204, 5.222, 5.194], [9.85, 6.064, 7.513], [4.643, 7.65, 9.043], [6.774, 1.881, 9.45], [2.401, 9.585, 9.174], [6.724, 6.075, 7.486], [6.044, 6.67, 8.951], [10.127, 4.58, 9.62], [3.623, 3.643, 10.151], [9.939, 4.778, 11.238], [9.876, 7.841, 5.548], [8.093, 5.905, 5.385], [4.402, 9.295, 11.005], [2.8, 4.302, 5.314], [1.184, 4.244, 7.387], [8.455, 8.171, 10.594], [6.099, 0.591, 10.138], [1.425, 6.373, 9.068], [4.032, 1.334, 11.461], [8.472, 0.979, 11.919], [4.721, 4.029, 9.016], [5.541, 5.278, 9.635], [3.598, 0.368, 7.599], [8.024, 10.09, 8.343], [1.015, 6.977, 10.53], [3.336, 5.906, 15.267], [4.524, 2.376, 5.909], [1.084, 0.961, 5.678], [5.212, 10.276, 5.593], [9.383, 9.387, 5.789], [7.773, 10.241, 12.736], [6.879, 1.071, 18.534], [0.788, 5.712, 11.583], [1.238, 4.073, 5.775], [2.177, 0.593, 8.388], [4.113, 4.438, 7.566], [8.884, 4.912, 14.624], [6.049, 7.687, 5.578], [2.418, 7.712, 10.875], [2.629, 0.649, 5.197], [8.413, 9.551, 9.771], [5.143, 0.167, 11.362], [6.734, 9.429, 7.579], [9.28, 9.691, 7.394], [1.032, 0.646, 7.265], [7.506, 2.894, 10.471], [0.966, 1.811, 14.412], [10.03, 7.674, 10.498], [10.432, 10.447, 5.096], [4.257, 4.004, 6.009], [6.132, 10.481, 12.642], [1.148, 4.993, 18.391], [2.924, 2.334, 10.826], [2.093, 1.685, 9.559], [0.467, 5.274, 8.407], [2.259, 9.877, 18.929], [8.087, 8.738, 12.093], [1.953, 2.735, 12.031], [6.55, 6.152, 5.892], [5.5, 9.792, 24.092], [7.965, 8.373, 22.749], [2.95, 9.915, 24.205], [4.201, 3.138, 20.38], [1.56, 0.902, 18.671], [0.185, 1.212, 22.148], [10.452, 4.619, 19.992], [10.473, 9.943, 24.248], [9.801, 1.369, 23.895], [6.714, 6.509, 20.567], [0.188, 8.234, 22.194], [4.767, 0.72, 15.54], [9.568, 4.706, 23.762], [6.643, 3.318, 19.58], [9.298, 10.057, 20.305], [8.345, 10.39, 14.21], [3.787, 4.924, 18.52], [0.233, 4.736, 22.106], [3.061, 6.573, 24.133], [7.989, 4.521, 22.578], [5.52, 1.6, 19.989], [0.565, 3.032, 24.042], [8.434, 6.398, 24.223], [6.721, 9.977, 22.522], [3.706, 9.439, 19.568], [4.299, 3.59, 16.664], [5.428, 4.945, 22.12], [2.578, 6.495, 18.858], [5.529, 1.316, 22.286], [5.218, 8.266, 20.037], [4.204, 8.255, 23.644], [1.894, 3.028, 22.516], [5.273, 2.678, 15.318], [2.717, 8.282, 22.229], [1.606, 9.978, 22.599], [8.903, 4.792, 18.133], [4.256, 1.069, 23.896], [0.018, 1.218, 19.952], [1.312, 6.554, 20.496], [9.626, 8.048, 23.8], [0.374, 6.458, 24.104], [5.436, 8.31, 22.036], [2.795, 4.82, 22.289], [7.061, 2.589, 16.318], [5.782, 1.759, 24.904], [5.284, 4.853, 20.012], [1.394, 7.273, 14.01], [8.652, 2.978, 24.604], [6.93, 6.347, 22.706], [8.033, 2.654, 18.032], [8.04, 0.888, 23.174], [1.358, 2.981, 20.427], [4.324, 4.956, 23.798], [7.879, 6.603, 18.798], [6.003, 7.453, 15.744], [6.442, 10.098, 20.498], [9.376, 2.89, 19.805], [3.481, 3.033, 23.967], [1.364, 9.923, 20.517], [9.333, 6.346, 20.258], [4.05, 6.646, 20.251], [5.553, 6.785, 24.08], [2.734, 1.164, 22.375], [1.688, 6.482, 22.535], [4.856, 5.652, 16.669], [4.281, 1.264, 18.558], [6.013, 4.311, 24.584], [7.381, 3.208, 13.059], [7.964, 9.912, 18.722], [9.181, 8.203, 18.584], [10.457, 8.204, 20.093], [6.842, 2.826, 23.664], [6.224, 5.562, 18.159], [9.742, 3.056, 16.533], [7.346, 5.11, 13.508], [2.902, 2.87, 18.565], [4.501, 9.675, 16.533], [2.56, 5.809, 13.583], [9.848, 0.875, 15.547], [1.761, 8.244, 15.783], [7.896, 9.551, 16.626], [3.433, 8.914, 15.036], [0.48, 9.513, 15.407], [7.77, 8.071, 15.486], [5.962, 4.666, 14.872], [8.633, 5.529, 11.828], [1.43, 8.393, 18.653], [9.358, 0.932, 18.021], [1.409, 4.356, 14.036], [9.783, 3.266, 11.833], [2.697, 9.888, 17.208], [9.849, 4.938, 16.382], [3.582, 2.83, 14.073], [3.834, 7.274, 17.472], [6.622, 8.296, 18.611]]}, "structure_after_r2SCAN": {"cell_angstrom": [10.5, 10.5, 30.0], "elements": "Si Si O O Si O Si O Si Si O O O O O O Si O O Si O O Si O O O O O Si O O O O Si O O Si Si O O Si O Si Si O O Si Si O O O O O O Si O O O O O O O Si O O Si O Si Si O O Si O O O O O O Hf O Hf O O O Hf O O O O O O O Hf O O Hf O O O Hf O Hf Hf Hf Hf O Hf O Hf Hf O Hf O O O O O Hf O O Hf Hf O O Hf Hf O O O O O O O O O Hf Hf O O O Hf O Hf Hf O O Te Dy Te Te Dy Te O O O Te O O O O O O O Te O O O", "tags": "01010000111000011101111001001111111001100001110001010110001110011110111022211112211121111122122211112122122121122121211221212111121112221121111211111111111111111111111", "positions_angstrom": [[4.026, 0.804, 6.065], [8.372, 2.474, 11.805], [7.85, 9.579, 5.219], [7.284, 7.224, 9.859], [6.425, 9.243, 5.977], [7.815, 1.216, 8.433], [9.622, 6.257, 5.894], [5.628, 2.714, 8.713], [3.475, 8.534, 9.895], [2.091, 2.597, 13.697], [8.662, 6.515, 16.578], [0.784, 2.546, 5.374], [5.471, 4.987, 5.426], [0.204, 5.222, 5.194], [9.85, 6.064, 7.513], [4.635, 7.627, 9.031], [6.761, 1.86, 9.446], [2.412, 9.581, 9.175], [6.724, 6.075, 7.486], [6.038, 6.651, 8.948], [10.133, 4.546, 9.6], [3.621, 3.627, 10.155], [9.962, 4.702, 11.221], [9.876, 7.841, 5.548], [8.093, 5.905, 5.385], [4.418, 9.249, 11.005], [2.8, 4.302, 5.314], [1.184, 4.244, 7.387], [8.461, 8.13, 10.571], [6.098, 0.542, 10.093], [1.433, 6.355, 9.076], [4.063, 1.301, 11.416], [8.521, 0.884, 11.877], [4.712, 4.02, 9.018], [5.535, 5.264, 9.636], [3.598, 0.368, 7.599], [8.024, 10.09, 8.343], [1.022, 6.933, 10.549], [3.476, 5.698, 15.204], [4.524, 2.376, 5.909], [1.084, 0.961, 5.678], [5.212, 10.276, 5.593], [9.383, 9.387, 5.789], [7.793, 10.174, 12.705], [7.07, 0.862, 18.505], [0.805, 5.64, 11.571], [1.238, 4.073, 5.775], [2.177, 0.593, 8.388], [4.113, 4.438, 7.566], [8.922, 4.784, 14.576], [6.049, 7.687, 5.578], [2.413, 7.695, 10.878], [2.629, 0.649, 5.197], [8.422, 9.513, 9.755], [5.161, 0.126, 11.334], [6.734, 9.429, 7.579], [9.28, 9.691, 7.394], [1.032, 0.646, 7.265], [7.505, 2.837, 10.487], [1.086, 1.589, 14.404], [10.033, 7.625, 10.508], [10.432, 10.447, 5.096], [4.257, 4.004, 6.009], [6.158, 10.459, 12.611], [1.33, 4.776, 18.33], [2.942, 2.298, 10.812], [2.088, 1.68, 9.552], [0.467, 5.274, 8.407], [2.431, 9.658, 18.856], [8.073, 8.669, 12.068], [1.978, 2.646, 12.034], [6.55, 6.152, 5.892], [5.676, 9.574, 24.022], [8.141, 8.155, 22.679], [3.126, 9.698, 24.135], [4.374, 2.937, 20.319], [1.734, 0.678, 18.594], [0.356, 0.999, 22.074], [10.639, 4.398, 19.925], [10.649, 9.726, 24.178], [9.977, 1.151, 23.825], [6.887, 6.308, 20.485], [0.36, 8.011, 22.123], [4.852, 0.484, 15.463], [9.744, 4.489, 23.692], [6.809, 3.114, 19.501], [9.481, 9.855, 20.23], [8.375, 10.285, 14.174], [3.966, 4.713, 18.449], [0.411, 4.518, 22.033], [3.237, 6.356, 24.063], [8.165, 4.303, 22.508], [5.694, 1.389, 19.928], [0.741, 2.814, 23.972], [8.61, 6.181, 24.153], [6.897, 9.76, 22.452], [3.883, 9.191, 19.462], [4.414, 3.334, 16.616], [5.612, 4.728, 22.047], [2.756, 6.282, 18.788], [5.705, 1.099, 22.216], [5.41, 8.057, 19.972], [4.38, 8.038, 23.574], [2.07, 2.81, 22.446], [5.376, 2.436, 15.263], [2.893, 8.065, 22.159], [1.782, 9.761, 22.529], [9.055, 4.586, 18.027], [4.432, 0.851, 23.826], [0.192, 1.011, 19.872], [1.494, 6.341, 20.424], [9.802, 7.83, 23.73], [0.55, 6.241, 24.034], [5.609, 8.094, 21.971], [2.971, 4.603, 22.218], [7.148, 2.348, 16.271], [5.958, 1.542, 24.834], [5.455, 4.642, 19.939], [1.486, 7.028, 13.985], [8.828, 2.761, 24.534], [7.106, 6.13, 22.636], [8.177, 2.447, 17.949], [8.216, 0.671, 23.104], [1.532, 2.76, 20.353], [4.5, 4.738, 23.728], [8.054, 6.392, 18.726], [6.21, 7.256, 15.64], [6.61, 9.871, 20.427], [9.554, 2.681, 19.715], [3.657, 2.815, 23.897], [1.549, 9.706, 20.441], [9.508, 6.112, 20.178], [4.234, 6.438, 20.164], [5.729, 6.567, 24.01], [2.91, 0.947, 22.305], [1.864, 6.265, 22.465], [5.008, 5.415, 16.607], [4.448, 1.039, 18.518], [6.189, 4.094, 24.514], [7.445, 3.076, 13.054], [8.142, 9.696, 18.655], [9.355, 7.987, 18.532], [10.635, 7.983, 20.026], [7.018, 2.608, 23.594], [6.397, 5.351, 18.068], [9.812, 2.85, 16.396], [7.375, 4.962, 13.488], [3.072, 2.656, 18.522], [4.616, 9.412, 16.413], [2.653, 5.578, 13.564], [9.942, 0.642, 15.511], [1.86, 8.025, 15.719], [8.111, 9.347, 16.556], [3.531, 8.667, 14.942], [0.564, 9.262, 15.322], [7.97, 7.879, 15.411], [6.05, 4.451, 14.869], [8.648, 5.423, 11.823], [1.591, 8.182, 18.578], [9.525, 0.727, 17.926], [1.492, 4.164, 14.074], [9.827, 3.176, 11.781], [2.845, 9.656, 17.119], [9.955, 4.72, 16.273], [3.675, 2.662, 14.018], [3.988, 7.056, 17.369], [6.797, 8.084, 18.524]]}, "notes_on_the_results": {"known_limit": "Where our DFT code holds a lanthanide's 4f shell in the core, it uses pslibrary's PAW files with an added f projector. That projector was set by agreement with VASP, so a repeat in VASP isn't wholly independent. "}, "run_times": ["melt and quench of 2 cells with the learned potential PET-MAD, 64 runs (167 atoms): 2,079 to 9,464 s each on 4 vCPUs (AMD EPYC, Intel Xeon).", "r²SCAN relaxation in our DFT code, 127 runs (167 atoms): 166 to 764 s each on 16 vCPUs (AMD EPYC, Intel Xeon).", "HSE06 single point in our DFT code, 4 runs (167 atoms): 463 to 773 s each on 16 vCPUs (AMD EPYC)."]}